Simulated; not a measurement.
{"material": "GaN with Zn on 25% of the cation sites and Ge on 25% of the cation sites, stress-free", "series": ["GaN with 12 Zn on cation sites and 12 X on cation sites, in a cell of 48 formula units, stress-free: the element X changes", "GaN with 12 X on cation sites and 12 Ge on cation sites, in a cell of 48 formula units, stress-free: the element X changes", "GaN with n Zn on cation sites and n Ge on cation sites, in a cell of 48 formula units, stress-free: the number n changes"], "method": "Plane-wave PAW DFT in our DFT code, with static nuclei, in a neutral periodic cell of 48 formula units, Ga24Zn12Ge12N48. Structures were searched with the learned potential PET-MAD, which also proposed the steps, and relaxed on r²SCAN+rVV10's forces at the k-point (¼, ¼, ¼). Values in r²SCAN, PBEsol and LDA are each relaxed again in that functional, on its own lattice, and HSE06's are single points on the r²SCAN+rVV10 structures. Energies, gaps and charges are taken on four k-points that include Γ, after a search for lower electronic states, which also tries spin in the main method, and in the others if the gap is narrow. A gap is between the last filled and the first empty level there, a defect's included. The smooth cutoff is centred at 570 eV, or 510 eV in HSE06. The cell's size and c/a are free, and it keeps its hexagonal or cubic shape. The cations are in one fixed quasi-random arrangement. Coordinations are Hoppe's effective ones, with their weighted bond lengths. The layered structure is the wurtzite's own cell, relaxed with each column's mean buckling held at zero, so it needn't be a minimum. Rock salt and zinc blende have a quasi-random arrangement of their own. Two cells' levels are lined up by the mean electrostatic potential at their N atoms. There is no vibrational, surface or interface energy.", "known_errors": ["The checks against measurements give mean differences, for r²SCAN+rVV10 unless another method is named. Our marks were set beforehand. A value's is in brackets, and changes between compositions or stresses have to be within 50% of their size, with 80% going the right way.", "The lattice constant a, against AlScN and GaScN films: 0.8% off on 13 values (mark 1%); the changes are 31% off; 9 of 9 go the right way. This met our marks.", "The ratio c/a, against AlScN, AlBN, GaScN and ZnMgO films: 0.9% off on 20 values (mark 1.5%); the changes are 33% off; 12 of 12 go the right way. This met our marks.", "The HSE06 gap, against AlScN, AlBN, AlYN and ZnMgO films: 12% off on 13 values (mark 10%); the changes are 39% off; 7 of 8 go the right way. This missed our marks.", "The dopant's share past which rock salt is lower than wurtzite, against where it first appears in films: 33% off on 4 values (mark 25%). This missed our marks. It's 49% against 35 to 40% in AlScN, 37% against 58% in ZnMgO, and 19% against 30% in AlCrN.", "Other dopants weren't checked, nor the effects of vacancies or strain.", "VASP's r²SCAN+rVV10 differs by 1% on 7 energies (of 339 meV per formula unit on average).", "In undoped crystals, on 33 energies (of 350 meV per formula unit on average), the differences from the RPA are 3% for r²SCAN+rVV10, 5% for r²SCAN, 9% for PBEsol, 6% for LDA and 4% for HSE06.", "A doped cell's stress-free phases are searched twice, the second time harder. So a lower form may remain.", "Another quasi-random arrangement of the dopants changed 36 energies between phases by 5% on average, and 27 meV per formula unit at most."], "energy_over_the_wurtzite_phase_meV_per_formula_unit": {"layered hexagonal (held flat)": {"r²SCAN+rVV10": 457.6, "r²SCAN": 463.2, "PBEsol": 428.7, "LDA": 445.3, "HSE06": 461.4, "methods_agree_on_the_sign": "yes"}, "rock salt": {"r²SCAN+rVV10": 765.4, "r²SCAN": 818.6, "PBEsol": 728.0, "LDA": 745.1, "HSE06": 825.6, "methods_agree_on_the_sign": "yes"}, "zinc blende": {"r²SCAN+rVV10": 1.2, "r²SCAN": 1.7, "PBEsol": -1.0, "LDA": -2.3, "HSE06": 6.5, "methods_agree_on_the_sign": "no"}}, "lowest_of_these": {"r²SCAN+rVV10": "wurtzite or zinc blende (within 2 meV)", "r²SCAN": "wurtzite or zinc blende (within 2 meV)", "PBEsol": "zinc blende or wurtzite (within 2 meV)", "LDA": "zinc blende", "HSE06": "wurtzite"}, "changes": {"from": "GaN, stress-free", "the layered hexagonal (held flat) phase's energy over the wurtzite phase's, in meV per formula unit": {"r²SCAN+rVV10": -32.6, "r²SCAN": -32.2, "PBEsol": -39.4, "LDA": -41.7, "HSE06": -28.3, "methods_agree_on_the_sign": "yes"}, "the rock salt phase's energy over the wurtzite phase's, in meV per formula unit": {"r²SCAN+rVV10": -125.9, "r²SCAN": -128.5, "PBEsol": -132.5, "LDA": -135.5, "HSE06": -129.5, "methods_agree_on_the_sign": "yes"}, "the zinc blende phase's energy over the wurtzite phase's, in meV per formula unit": {"r²SCAN+rVV10": -12.5, "r²SCAN": -12.3, "PBEsol": -12.6, "LDA": -13.1, "HSE06": -12.4, "methods_agree_on_the_sign": "yes"}, "the wurtzite phase's gap, in eV": {"r²SCAN+rVV10": -1.35, "r²SCAN": -1.34, "PBEsol": -1.27, "LDA": -1.33, "HSE06": -1.29, "methods_agree_on_the_sign": "yes"}, "the wurtzite phase's last filled and first empty levels, in eV": {"HSE06": [1.05, -0.24]}}, "phases": {"wurtzite": {"search": "PET-MAD relaxed 51 starts, of which 51 kept this phase, and r²SCAN+rVV10 refined 2.", "r²SCAN+rVV10": {"a_A": 3.182, "c_A": 5.185, "c_over_a": 1.629, "mean_u": 0.3757, "least_and_most_buckling_of_a_column_A": [0.58, 0.73], "volume_per_cation_site_A3": 22.73, "by_element": {"Ga": {"coordination": 3.9, "bond_A": 1.94, "bader_charge_e": 1.67}, "Zn": {"coordination": 3.9, "bond_A": 2.012, "bader_charge_e": 1.13}, "Ge": {"coordination": 3.9, "bond_A": 1.87, "bader_charge_e": 2.06}, "N": {"coordination": 3.8, "bond_A": 1.933, "bader_charge_e": -1.63}}}, "r²SCAN": {"a_A": 3.19, "c_A": 5.196}, "PBEsol": {"a_A": 3.187, "c_A": 5.196}, "LDA": {"a_A": 3.156, "c_A": 5.15}, "gap_eV": {"r²SCAN+rVV10": 1.02, "r²SCAN": 1.02, "PBEsol": 0.62, "LDA": 0.8, "HSE06": 1.97}}, "layered hexagonal (held flat)": {"r²SCAN+rVV10": {"a_A": 3.306, "c_A": 4.706, "c_over_a": 1.423, "mean_u": 0.5, "least_and_most_buckling_of_a_column_A": [0.0, 0.0], "volume_per_cation_site_A3": 22.28, "by_element": {"Ga": {"coordination": 3.5, "bond_A": 1.938, "bader_charge_e": 1.7}, "Zn": {"coordination": 3.5, "bond_A": 2.003, "bader_charge_e": 1.15}, "Ge": {"coordination": 3.7, "bond_A": 1.89, "bader_charge_e": 2.08}, "N": {"coordination": 3.5, "bond_A": 1.936, "bader_charge_e": -1.66}}}, "r²SCAN": {"a_A": 3.306, "c_A": 4.766}, "PBEsol": {"a_A": 3.31, "c_A": 4.743}, "LDA": {"a_A": 3.28, "c_A": 4.691}, "gap_eV": {"r²SCAN+rVV10": 0.74, "r²SCAN": 0.76, "PBEsol": 0.35, "LDA": 0.5, "HSE06": 1.64}, "last_filled_and_first_empty_levels'_shifts_from_the_wurtzite_phase_eV": {"HSE06": [0.18, -0.16]}}, "rock salt": {"search": "PET-MAD relaxed 51 starts, of which 51 kept this phase, and r²SCAN+rVV10 refined 2.", "r²SCAN+rVV10": {"a_A": 4.227, "volume_per_cation_site_A3": 18.89, "by_element": {"Ga": {"coordination": 5.8, "bond_A": 2.103, "bader_charge_e": 1.75}, "Ge": {"coordination": 5.7, "bond_A": 2.024, "bader_charge_e": 2.11}, "Zn": {"coordination": 5.9, "bond_A": 2.188, "bader_charge_e": 1.22}, "N": {"coordination": 5.7, "bond_A": 2.096, "bader_charge_e": -1.71}}}, "r²SCAN": {"a_A": 4.239}, "PBEsol": {"a_A": 4.237}, "LDA": {"a_A": 4.198}, "gap_eV": {"r²SCAN+rVV10": 0.69, "r²SCAN": 0.72, "PBEsol": 0.2, "LDA": 0.18, "HSE06": 1.55}, "last_filled_and_first_empty_levels'_shifts_from_the_wurtzite_phase_eV": {"HSE06": [-0.36, -0.78]}}, "zinc blende": {"search": "PET-MAD relaxed 51 starts, of which 51 kept this phase, and r²SCAN+rVV10 refined 2.", "r²SCAN+rVV10": {"a_A": 4.496, "volume_per_cation_site_A3": 22.72, "by_element": {"Ga": {"coordination": 3.9, "bond_A": 1.939, "bader_charge_e": 1.66}, "Ge": {"coordination": 3.9, "bond_A": 1.874, "bader_charge_e": 2.06}, "Zn": {"coordination": 3.9, "bond_A": 2.007, "bader_charge_e": 1.11}, "N": {"coordination": 3.8, "bond_A": 1.934, "bader_charge_e": -1.62}}}, "r²SCAN": {"a_A": 4.506}, "PBEsol": {"a_A": 4.503}, "LDA": {"a_A": 4.461}, "gap_eV": {"r²SCAN+rVV10": 1.04, "r²SCAN": 1.04, "PBEsol": 0.64, "LDA": 0.84, "HSE06": 2.0}, "last_filled_and_first_empty_levels'_shifts_from_the_wurtzite_phase_eV": {"HSE06": [-0.09, -0.07]}}}, "r²SCAN+rVV10_structure_of_the_wurtzite_phase": {"cell_A": [[9.546, 0.0, 0.0], [0.0, 11.023, 0.0], [0.0, 0.0, 10.37]], "fractional_positions": {"Ga": "0.9989 0.9970 0.0003; 0.1701 0.2478 0.0012; 0.0022 0.0010 0.5017; 0.1687 0.2473 0.5030; 0.0021 0.1668 0.7496; 0.1659 0.4141 0.7475; 0.9974 0.6671 0.2483; 0.0030 0.5000 0.5038; 0.0019 0.6663 0.7489; 0.3264 0.1628 0.2484; 0.4962 0.4162 0.2510; 0.4947 0.2462 0.5040; 0.4982 0.9253 0.2507; 0.4963 0.9183 0.7502; 0.8353 0.2479 0.9971; 0.6675 0.9996 0.5011; 0.8378 0.2464 0.5018; 0.6641 0.1690 0.7492; 0.8323 0.4162 0.7479; 0.6637 0.4984 0.9972; 0.8344 0.9220 0.2521; 0.6654 0.4975 0.5047; 0.8353 0.7554 0.5014; 0.6660 0.6666 0.7486", "Zn": "0.0076 0.1619 0.2500; 0.1691 0.4119 0.2504; 0.1652 0.9225 0.2485; 0.1710 0.9178 0.7517; 0.3340 0.9994 0.9989; 0.3301 0.0026 0.5049; 0.3364 0.1649 0.7494; 0.5008 0.4131 0.7515; 0.3322 0.4978 0.9986; 0.3328 0.6671 0.7479; 0.6674 0.9999 0.9983; 0.8305 0.7538 0.9974", "Ge": "0.0024 0.4982 0.9975; 0.1701 0.7515 0.9987; 0.1598 0.7563 0.5044; 0.4998 0.2501 0.9970; 0.4981 0.7508 0.9920; 0.3324 0.6622 0.2456; 0.3309 0.4948 0.5061; 0.5019 0.7553 0.5015; 0.6667 0.1677 0.2497; 0.8332 0.4163 0.2492; 0.6683 0.6681 0.2500; 0.8359 0.9208 0.7513", "N": "0.9913 0.9948 0.1826; 0.1712 0.2495 0.1832; 0.0012 0.1668 0.4431; 0.1703 0.4224 0.4442; 0.9904 0.0008 0.6883; 0.1613 0.2519 0.6878; 0.0004 0.1660 0.9381; 0.1561 0.4169 0.9371; 0.9870 0.4999 0.1817; 0.1711 0.7359 0.1835; 0.0020 0.6672 0.4371; 0.1599 0.9077 0.4410; 0.9964 0.5011 0.6887; 0.1602 0.7443 0.6781; 0.0110 0.6603 0.9412; 0.1599 0.9062 0.9451; 0.3389 0.9997 0.1916; 0.5075 0.2504 0.1869; 0.3331 0.1729 0.4330; 0.4954 0.4220 0.4394; 0.3391 0.9960 0.6913; 0.5086 0.2482 0.6821; 0.3412 0.1746 0.9446; 0.5046 0.4104 0.9480; 0.3405 0.5067 0.1953; 0.5020 0.7452 0.1865; 0.3340 0.6692 0.4357; 0.5083 0.9077 0.4358; 0.3298 0.4977 0.6810; 0.5075 0.7503 0.6768; 0.3333 0.6743 0.9443; 0.5044 0.9047 0.9366; 0.6675 0.0082 0.1956; 0.8205 0.2589 0.1884; 0.6668 0.1684 0.4313; 0.8341 0.4187 0.4306; 0.6728 0.9980 0.6893; 0.8327 0.2514 0.6885; 0.6634 0.1754 0.9385; 0.8378 0.4222 0.9406; 0.6707 0.5046 0.1948; 0.8248 0.7490 0.1961; 0.6612 0.6675 0.4336; 0.8329 0.9176 0.4397; 0.6748 0.5054 0.6859; 0.8338 0.7560 0.6904; 0.6542 0.6632 0.9378; 0.8367 0.9184 0.9270"}}, "run_times": ["one phase's search with PET-MAD, and its r²SCAN+rVV10 relaxations in our DFT code, 6 runs (96 atoms): 111 to 260 s each on 8 vCPUs (AMD EPYC, AMD EPYC 9755, Intel Xeon, Intel Xeon 6975P-C).", "one route's r²SCAN+rVV10 relaxations and elastic bands in our DFT code, with starts and steps from PET-MAD (96 atoms): 1,029 s on 8 vCPUs (AMD EPYC 9755).", "r²SCAN+rVV10 single points in our DFT code, with a search for lower electronic states and Bader charges (96 atoms): 906 s on 8 vCPUs (AMD EPYC 9755).", "the phases, bands and saddle relaxed again in r²SCAN, in our DFT code, with steps from PET-MAD (96 atoms): 987 s on 8 vCPUs (Intel Xeon 6975P-C).", "r²SCAN single points in our DFT code, with a search for lower electronic states (96 atoms): 181 s on 8 vCPUs (AMD EPYC 9755).", "the phases, bands and saddle relaxed again in PBEsol, in our DFT code, with steps from PET-MAD (96 atoms): 854 s on 8 vCPUs (AMD EPYC 9755).", "PBEsol single points in our DFT code, with a search for lower electronic states (96 atoms): 894 s on 8 vCPUs (AMD EPYC 9755).", "the phases, bands and saddle relaxed again in LDA, in our DFT code, with steps from PET-MAD (96 atoms): 615 s on 8 vCPUs (AMD EPYC 9755).", "LDA single points in our DFT code, with a search for lower electronic states (96 atoms): 346 s on 8 vCPUs (AMD EPYC 9755).", "HSE06 single points in our DFT code, with a search for lower electronic states (96 atoms): 141 s on one H100."]}